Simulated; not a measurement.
{"formula": "YPdAl3", "space_group": "Pnma", "property": "electric field gradients and quadrupole couplings", "method": {"name": "r²SCAN", "program": "our DFT code", "known_error": "In our tests on 74 crystals, 83 quadrupole couplings of various elements lay typically 10% from the measured ones, and within 25% four times in five, though small ones can be far off."}, "notes": ["The gradients are for atoms at rest. Vzz is the tensor's principal value of largest size. A coupling is the size of eQVzz/h, for the isotope's tabulated quadrupole moment Q (Stone, IAEA, INDC(NDS)-0833, 2021). A site's number counts its element's sites in the structure's order.", "The gradient at Pd is what is left of large parts that cancel. In our repeats of gradients over 0.3 × 10²¹ V/m² that passed our other checks, our DFT code's and VASP's sizes differed by over a quarter at 3 of 36 sites of Pd and 12 of 55 of Pt."], "caution": "Some of these results are doubtful; see the notes after them.", "values": {"sites": {"Y": {"Vzz_1e21_V_per_m2": 4.24, "asymmetry": 0.77}, "Pd": {"Vzz_1e21_V_per_m2": 2.1, "asymmetry": 0.77, "isotope": "105Pd", "quadrupole_coupling_size_MHz": 33.5, "highest_NQR_line_MHz": 9.22}, "Al1": {"Vzz_1e21_V_per_m2": 1.59, "asymmetry": 0.66, "Vzz_axis": "at 48° to its shortest bond (to Pd)", "isotope": "27Al", "quadrupole_coupling_size_MHz": 5.62, "highest_NQR_line_MHz": 1.57}, "Al2": {"Vzz_1e21_V_per_m2": 2.1, "asymmetry": 0.55, "Vzz_axis": "at 88° to its shortest bond (to Pd)", "isotope": "27Al", "quadrupole_coupling_size_MHz": 7.44, "highest_NQR_line_MHz": 2.12}, "Al3": {"Vzz_1e21_V_per_m2": -3.47, "asymmetry": 0.63, "Vzz_axis": "towards a neighbouring Pd", "isotope": "27Al", "quadrupole_coupling_size_MHz": 12.3, "highest_NQR_line_MHz": 3.47}}}, "structure": {"cell": {"a": 8.307, "b": 4.167, "c": 10.842}, "sites": [["Y", "4c", 0.1851, 0.25, 0.0112], ["Pd", "4c", 0.1043, 0.25, 0.3581], ["Al", "4c", 0.0626, 0.25, 0.5892], ["Al", "4c", 0.3576, 0.25, 0.7175], ["Al", "4c", 0.3874, 0.25, 0.2921]], "relaxed_in": "r²SCAN", "starting_structure": "a calculated one from the Alexandria database"}, "ground_state": {"method": "r²SCAN", "program": "our DFT code", "energy_above_hull_meV_per_atom": 43, "magnetic_order": "none"}, "notes_on_the_results": {"notes": ["By Löwdin's projections, Al1's p orbital along the axis of Vzz holds 0.70 electrons, and the two across it 0.79 each on average; Al2's p orbital along the axis of Vzz holds 0.70 electrons, and the two across it 0.81 each on average; Al3's p orbital along the axis of Vzz holds 0.85 electrons, and the two across it 0.70 each on average. These counts move charge from anions to cations, so they compare only between sites with like neighbours, and to about 0.03 electron. In our tests an imbalance of under 0.2 electron followed the gradient poorly.", "At Y and Pd, a coarser mesh of k-points may change the gradient by up to a quarter, or by 0.04 × 10²¹ V/m² where it is small."]}, "run_times": {"this_property": ["Our DFT code, r²SCAN single point with electric field gradients, 2 runs (20 atoms): 10 s (240 k-points) and 15 s (520 k-points) on 16 vCPUs (AMD EPYC).", "Our DFT code, r²SCAN single point (20 atoms, 240 k-points): 16 s on 16 vCPUs (AMD EPYC).", "Together these used 11 vCPU-minutes."]}}